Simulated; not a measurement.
{"formula": "Mg2TeSe", "space_group": "P3m1", "property": "point defect", "of": {"defect": "F on Te's site"}, "method": {"name": "r²SCAN+rVV10 supercell at one k-point, searched from several starting structures in PBEsol, corrected for its size, and set against HSE06's band edges", "program": "VASP 6.6.1, with our DFT code for the band edges and the permittivity, and pydefect 0.10.1 for the correction"}, "notes": ["Charges from +1 to −1 were calculated, in a supercell of 48 atoms whose images lie 11.3 Å apart. There, at one mean-value k-point, away from Γ, VASP relaxed eleven defect structures with PBEsol, and then, with r²SCAN+rVV10, the best at each charge that the defect held. A relaxation stops, often at its first step in the second functional, once it is predicted to gain under 4 meV more in the first or 8 meV in the second, and that gain is counted. One that runs out of steps may have up to 50 meV left. The size correction (after Kumagai and Oba) uses a static permittivity of 7.0 to 7.5 by axis.", "The remaining notes are on the crystal's structure and ground state.", "The gap in r²SCAN+rVV10 is typically 20 to 30% too narrow, by our tests.", "With spin–orbit coupling a gap in r²SCAN+rVV10 is usually too narrow, so it needn't be nearer the real one than the gap without."], "caution": "Some of these results are doubtful; see the notes after them.", "structure": {"cell": {"a": 4.38, "c": 7.116}, "sites": [["Mg", "1a", 0, 0, 0], ["Mg", "1b", "1/3", "2/3", 0.4598], ["Te", "1a", 0, 0, 0.6073], ["Se", "1b", "1/3", "2/3", 0.0989]], "relaxed_in": "r²SCAN+rVV10", "starting_structure": "a calculated one from the Alexandria database"}, "values": {"host_band_gap_eV": 2.67, "stable_charges": [1, -1], "further_charges_may_be_stable": true, "transition_levels": [{"charges": "+1/-1", "above_valence_band_eV": 2.37, "below_conduction_band_eV": 0.3}], "formation_energy_with_fermi_level_at_valence_band_top_eV": {"+1": -0.65, "-1": 4.08}, "formation_energy_with_fermi_level_in_mid_gap_eV": 0.68, "growth_for_these_energies": {"favours_the_defect": "most", "chemical_potentials_from_elements_at_0_K_eV": {"F": -5.81, "Te": -2.06}, "in_equilibrium_with": ["the phases into which the crystal would decompose, in its place", "elemental Mg", "solid MgTe from the Materials Project", "solid MgF₂ from the Materials Project"]}}, "ground_state": {"method": "r²SCAN+rVV10", "program": "our DFT code", "energy_above_hull_meV_per_atom": 35, "magnetic_order": "none"}, "notes_on_the_results": {"notes": ["Aligned by the mean electrostatic potential, HSE06's valence-band top lies 0.28 eV below r²SCAN+rVV10's, and its conduction-band bottom 0.02 eV above r²SCAN+rVV10's, whose gap is 2.36 eV with the supercell's settings. These values leave out spin–orbit coupling, which narrows the ground state's gap by 0.26 eV. Unless it is said below, a deep level stays put while those edges move, so its depth changes by that edge's shift.", "The level (+1/−1) is where those two charges cross, but the charge 0 may be stable between them, since the search for a trapped electron found only one that has at most a quarter of its orbital on any one atom, and whose depth this method can't give. The charge of −1 may not be stable at all, since the state at a charge of 0 may lie lower.", "At a charge of +1, it has 3 Mg at 2.11 Å, where Te had 4 Mg at 2.74 to 2.79 Å (of which 1 Mg is now 4.85 Å away), and lies 0.9 Å off the site, and one Mg atom has moved 1.1 Å away from the defect's site. At a charge of −1, it has 2 Mg at 1.88 to 1.95 Å, where Te had 4 Mg at 2.74 to 2.79 Å (of which 2 Mg are now 3.21 to 3.27 Å away), and lies 1.2 Å off the site, and one Mg atom has moved 0.9 Å towards the defect's site.", "These energies put the crystal 35 meV per atom above its competing phases of other formulas, so it is taken as level with them, which narrows the chemical potentials' range or fixes them.", "These further numbers aren't settled. A state at a charge of 0 isn't counted, since a carrier might trap itself more deeply. If it is counted, then by r²SCAN+rVV10's own states, at +1, 0 and −1, (+1/0) lies 0.27 eV inside the conduction band. A carrier in a wide orbital is counted from its band edge there, and moves with it from r²SCAN to HSE06. The energy of an electron in a wide orbital depends on the cell. At its one k-point, the perfect crystal's lowest empty level lies 0.72 eV above the conduction-band bottom. At a charge of 0 the search for a trapped electron found one that is bound by 0.20 eV, but only 21% of it lies on its leading atom. The distortion that traps the electron costs 1.00 eV, so that its light would peak at 1.46 eV.", "F₂ is taken as no richer than at 1000 K and 1 bar, and all else is at 0 K. With the Fermi level less than 0.65 eV above the valence-band top its energy is below zero, so it would form until it had pushed the Fermi level back.", "Only the nearest neighbours are listed, so longer bonds may be left out. HSE06 often makes so wide a gap too narrow, by a few tenths of an eV or, in the widest, by over 2 eV, so levels may lie further from one edge or both than is given, and one just inside the true gap may be missed. The edges' error also passes into the formation energies of charged states, and of those with a shallow or localised carrier.", "The remaining notes are on the crystal's structure and ground state.", "Another structure of this formula, one from Alexandria in space group I-42d, lies 12 meV per atom below the crystal."], "on_the_method": {"known_error": "Twenty donors' levels were 0.15 eV from measured ones on average, but the seven deeper than 0.1 eV were 0.4 off and the worst 1.4; formation energies were 0.5 eV off for Schottky and Frenkel pairs, nearly all in halides, and a like calculation of neutral oxygen vacancies was 0.8 eV off."}}, "run_times": {"this_property": ["Our DFT code, r²SCAN single point, 2 runs (4 atoms): 6 s (108 k-points) and 11 s (450 k-points) on 4 vCPUs (AMD EPYC).", "Our DFT code, r²SCAN single point with band energies, 2 runs (4 atoms, 108 k-points): 6 s (bands at 7 k-points) and 11 s (bands at 68 k-points) on 4 vCPUs (AMD EPYC).", "Our DFT code, HSE06 single point (4 atoms, 108 k-points): 12 s on 16 vCPUs (AMD EPYC).", "Our DFT code, r²SCAN single point with band energies (4 atoms, 196 k-points, bands at 4 k-points): 8 s on 4 vCPUs (Intel Xeon).", "Our DFT code, r²SCAN DFPT Γ-point phonons, permittivity and Born charges with their ground state (4 atoms, 144 k-points, further k-points of its own for the field's response): 42 s on 4 vCPUs (AMD EPYC).", "pydefect, finite-size charge corrections, 13 runs: 2 to 3 s each on 4 vCPUs (Intel Xeon), summing to 27 s.", "Its runs, timed or not, include those on the perfect crystal, and any on an element, but not those behind its hull of competing phases."]}}